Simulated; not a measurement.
{"reaction": "[Fe(CN)(H₂O)₅]²⁺ + e⁻ ⇌ [Fe(CN)(H₂O)₅]⁺", "what": "Reduction of Fe(III) with 1 × cyanide, at a net charge of +2, to Fe(II), with no proton", "ligand": {"name": "cyanide", "as_a_neutral_molecule": "HCN", "SMILES_without_its_movable_protons,_and_with_its_donors_numbered": "[C-:1]#[N:2]"}, "about": "An equilibrium in water at 25 °C and infinite dilution, of the sort that decides what wet etches, cleans and polishes dissolve and keep in solution. A complex here has one central atom, and is given in its lowest form found, with whatever number of bound waters that has. Ions and ligands are crossed to fill series, so many of these species would really precipitate, polymerise or react further, or form too slowly to be seen, and none of that is considered.", "series": ["Reduction of M(III) with 1 × cyanide, at a net charge of +2, to M(II), with no proton", "Reduction of Fe(III) with 1 × L, at a net charge of +2, to Fe(II), with no proton", "Reduction of Fe(III) with n × cyanide, at a net charge of +3 − n, to Fe(II), with no proton", "Reduction of Fe(III) with 1 × cyanide, at a net charge of q, to Fe(II), with no proton"], "method": {"solvent": "There are two models of the water, both inside a continuum. The fuller one gives each solute 12 explicit outer waters, beyond any that are bound to its centre. The other has no outer waters. The continuum has no hydrogen bonds, and hydrates small or highly charged ions too weakly, so without outer waters a reaction that neutralises charge is often too favourable by many powers of ten.", "structures": "The learned potential OrbMol-v2, with a cheap continuum and corrections from DFT, searched the number of bound waters, the donors, the protons' places, the shape and the conformation. The lowest forms were then relaxed in B3LYP-D4 by PySCF, in C-PCM water with SMD's radii, with def2-SVP on H to F, def2-TZVP on heavier atoms (less the main groups' f functions), and diffuse functions on N, chalcogens and halogens. They were ranked by their free energy in ωB97M-V, the main method, less 8 kJ/mol for each bound water, which is our estimate of its gain from outer waters. The lowest was given outer waters, as were any close second and any likely form with one or two more bound waters, which may last only among outer ones. The lowest of those was then taken, by that method and the potential's vibrations, or by DFT's own where those were in doubt. It's used in every method. The model with no outer waters uses the form from which that cluster was begun, which needn't be its own lowest. Except under its clusters, a species is described below as it is with no outer waters.", "outer_waters": "The learned potential searched about 250 arrangements of the outer waters on that form, and B3LYP-D4 relaxed the whole of the likeliest cluster in which the solute keeps its protons and ligands. Its vibrations are from one-sided differences of DFT's forces, less the potential's estimate of their anharmonic error. A solute X has the chemical potential of X(H₂O)₁₂, less that of (H₂O)₁₂ at a twelfth of the liquid's concentration. One minimum so stands for the liquid's many arrangements. Bound waters may come off as it relaxes, which leaves more than 12 outer ones, and those further ones are subtracted at water's own chemical potential. The solute's conformation isn't searched again among the waters, so it may keep an inner hydrogen bond that they would really open. A free ligand, or an ion with only water's ligands, usually has the mean of two or three independent searches. Any CCSD(T) value with outer waters is ωB97M-V's, plus what CCSD(T) changes in the reaction without them, in which each proton is for this counted as H₃O⁺ less H₂O. There is none if a species has another form among the waters.", "free_energies": "All methods share the terms for nuclear motion: a rigid rotor with B3LYP-D4's unscaled harmonic vibrations, from differences of its forces, with Grimme's free-rotor entropy for modes under about 100 cm⁻¹. Small imaginary wavenumbers, which waters' nearly free turns often give, count as real. The terms include the spin's multiplicity and the symmetry number, which for a complex and its clusters is that of its donors on the nearest ideal polyhedron, halved if it's chiral and its ligand isn't. A linear complex has the whole molecule's, if that is larger. Other forms, conformers and orbital degeneracy aren't counted. Solutes are at 1 mol/L, and water is the pure liquid.", "stand_ins": "So it searched again, with a closed-shell element standing in for the centre, for the forms of [Fe(CN)(H₂O)₅]²⁺. DFT relaxed both results with the real element, and the second was taken if it was clearly lower or a new form.", "energies": "Final energies are single points by PySCF, in the def2-TZVPD basis with density fitting, in SMD's continuum of water at 25 °C, with SMD18's radii for Br and I and at least 2 Å for each metal. Elements past Kr have def2's scalar-relativistic core potentials, and there is no other relativity, no spin–orbit coupling and no counterpoise correction. The second continuum is C-PCM, with 1.2 times the van der Waals radii (1.32 Å for H, and at least 2.4 Å for metals) and no surface tensions. The values in a vacuum are on the same structures. There most ions with two or more negative charges don't bind their last electrons, which only the basis holds in. Open shells are unrestricted. Several fillings of the centre's open shell were tried where its levels lie close.", "water": "With outer waters, a water molecule's chemical potential is the step from (H₂O)₁₂ to (H₂O)₁₃, by the means of about 16 searches of each. Without them, it's that of one molecule in the continuum, at 55.34 mol/L.", "protons": "With outer waters, the proton's chemical potential is calculated, as the step from (H₂O)₁₂ to H⁺(H₂O)₁₂. Without them it isn't calculated: its hydration free energy is −1112.5 kJ/mol, which Tissandier and colleagues derived from measurements (as given by Kelly, Cramer and Truhlar, J. Phys. Chem. B 111, 408).", "electrons": "The electron is at the standard hydrogen electrode, with H₂ gas at 1 bar calculated in the same method.", "properties": "Charges, spins and Wiberg's bond orders are of ωB97M-V's orbitals in SMD, in intrinsic atomic orbitals that are built on the free atoms' Hartree–Fock orbitals. The frontier levels are that calculation's too, where the lowest empty one is often a diffuse state, and the dipole is about the centre of mass.", "tests": "Of 464 species that were searched again with twice the starts, 13 came out over 14 kJ/mol lower with outer waters, which is 2.5 powers of ten in a constant, and 13 as much higher. The largest fall was 25 kJ/mol. Of 925 searches of outer waters on ions that had several, 1 ended over 25 kJ/mol above their middle one, or the lower of two. Such a stray is left out, but wouldn't be noticed in a complex with a ligand, which nearly always has only one. In 189 reactions with no outer waters, ωB97M-V/def2-QZVPPD was 2.9 kJ/mol from the main method on average (4.2% of their free energies' mean size). In 189 reactions with no outer waters, ωB97M-V by Psi4 was 0.9 kJ/mol from the main method on average (1.3% of their free energies' mean size).", "runs": "The runs below include those on rival forms, whose warnings needn't apply to the forms that are used."}, "doubts": ["Some of these results are doubtful; see the notes after them."], "results": [{"model": "with 12 outer waters", "equation": "[Fe(CN)(H₂O)₅]²⁺ + e⁻ ⇌ [Fe(CN)(H₂O)₅]⁺", "known_error": "Against 76 potentials that were measured, or follow from measured constants, ωB97M-V's values with 12 outer waters were 0.20 V off on average (34% of their mean size), with a mean error of +0.12. The other methods' average misses were: PBE0-D3(BJ) 0.19, r²SCAN-D4 0.31, CCSD(T) 0.08 (on 12). Between like-charged cases that differ only in the ion or the ligand, the 104 changes were off by 35% of their measured mean size, and 96% of the 83 of 0.2 V or more had the right sign. Within one oxidation state, the 46 changes were off by 14% of their measured mean size, and 100% of the 35 of 0.2 V or more had the right sign. The check of ωB97M-V, whose marks were 0.3 V, 50% and 85%, was passed. For the 13 with this case's charges, the mean error was +0.08, with a standard deviation of 0.17. For the 5 with this ion, the mean error was +0.23, with a standard deviation of 0.18. Too few have this ligand to give an error for those.", "scatter": "Independent searches of one solute's outer waters scatter by about 6 kJ/mol, which here is a standard deviation of about 0.08 in the value.", "standard potential against the hydrogen electrode, in V": {"ωB97M-V": 0.92, "PBE0-D3(BJ)": 0.84, "r²SCAN-D4": 0.38}, "agreement": "The 3 methods agree in sign, and span 0.54, or 59% of ωB97M-V's value. They share the structures and the model of the water, whose errors aren't in that spread."}, {"model": "with no outer waters", "equation": "[Fe(CN)(H₂O)₅]²⁺ + e⁻ ⇌ [Fe(CN)(H₂O)₅]⁺", "known_error": "Against 76 potentials that were measured, or follow from measured constants, ωB97M-V's values with no outer waters were 0.47 V off on average (83% of their mean size), with a mean error of +0.43. The other methods' average misses were: PBE0-D3(BJ) 0.36, r²SCAN-D4 0.27, LC-ωPBE-D3(BJ) 0.44, CCSD(T) 0.29 (on 12). Between like-charged cases that differ only in the ion or the ligand, the 104 changes were off by 29% of their measured mean size, and 99% of the 83 of 0.2 V or more had the right sign. Within one oxidation state, the 46 changes were off by 18% of their measured mean size, and 100% of the 35 of 0.2 V or more had the right sign. The check of ωB97M-V, whose marks were 0.3 V, 50% and 85%, was missed. For the 13 with this case's charges, the mean error was +0.54, with a standard deviation of 0.17. For the 5 with this ion, the mean error was +0.36, with a standard deviation of 0.45. Too few have this ligand to give an error for those.", "standard potential against the hydrogen electrode, in V": {"ωB97M-V": 1.78, "PBE0-D3(BJ)": 1.47, "r²SCAN-D4": 1.05, "LC-ωPBE-D3(BJ)": 1.75}, "agreement": "The 4 methods agree in sign, and span 0.73, or 41% of ωB97M-V's value. They share the structures and the model of the water, whose errors aren't in that spread.", "in_another_continuum": {"ωB97M-V in C-PCM": 2.2}}], "free_energy's_parts_kJ_per_mol, with H₂ as the reductant": {"ωB97M-V energy in a vacuum": 337.7, "ωB97M-V SMD solvation": 634.5, "the protons' cited hydration": -1112.5, "B3LYP-D4 nuclear motion, with spin and symmetry": -31.0, "total with no outer waters": -171.3, "ωB97M-V change to the model with outer waters": 82.2, "total with 12 outer waters": -89.1}, "second_search": {"about": "The species were searched again, with twice the starts and other random numbers, and their outer waters once more. The record's other values are the first search's.", "equation": "[Fe(HCN)(OH)(H₂O)₄]²⁺ + e⁻ ⇌ [Fe(CN)(H₂O)₅]⁺", "ωB97M-V's standard potential against the hydrogen electrode, in V": {"with 12 outer waters": 1.28, "with no outer waters": 1.64}, "ωB97M-V_free_energy_above_the_first_search's_form_with_no_outer_waters_kJ_per_mol": {"[Fe(CN)(H₂O)₅]²⁺": -10.5, "[Fe(CN)(H₂O)₅]⁺": 2.9}}, "species": [{"species": "[Fe(CN)(H₂O)₅]²⁺", "spin": "sextet", "spins_tried": ["sextet"], "ωB97M-V_⟨S²⟩": 8.754, "coordination_number": 6, "shape": "octahedral", "opposite_each_other": ["C of CN and H₂O", "H₂O and H₂O", "H₂O and H₂O"], "bonds_to_the_centre": [{"donor": "C of CN", "B3LYP-D4_lengths_Å": [2.087], "ωB97M-V_bond_orders": [0.43]}, {"donor": "H₂O", "B3LYP-D4_lengths_Å": [2.049, 2.055, 2.059, 2.067, 2.086], "ωB97M-V_bond_orders": [0.25, 0.24, 0.24, 0.24, 0.2]}], "ωB97M-V_charges_e": {"Fe": 1.95, "CN": -0.7, "H₂O, on average": 0.15}, "ωB97M-V_spin_on_the_centre": 4.39, "most_positive_proton": {"on": "O", "ωB97M-V_charge_e": 0.457, "B3LYP-D4_bond_length_Å": 0.974}, "ωB97M-V_levels_eV": {"highest filled": -11.624, "lowest empty": -2.527}, "ωB97M-V_dipole_D": 15.46, "ωB97M-V_SMD_solvation_energy_kJ_per_mol": -1030.6, "B3LYP-D4_zero_point_energy_kJ_per_mol": 344.5, "symmetry_number": 4, "searched": {"relaxations by the learned potential": 528, "constitutions ranked by DFT": 54, "forms that DFT began to relax": 17}, "other_forms": [{"form": "[Fe(HCN)(OH)(H₂O)₄]²⁺", "spin": "sextet", "shape": "octahedral", "donors": {"N of HCN": 1, "H₂O": 4, "OH": 1}, "the_ligands'_movable_protons_are_on": {"C": 1}, "free_energy_above_it_with_no_outer_waters_kJ_per_mol": {"ωB97M-V": -12.8, "PBE0-D3(BJ)": -14.4, "r²SCAN-D4": -24.2, "LC-ωPBE-D3(BJ)": -19.0}}, {"form": "[Fe(HCN)(OH)(H₂O)₅]²⁺", "spin": "sextet", "shape": "pentagonal bipyramidal", "donors": {"N of HCN": 1, "H₂O": 5, "OH": 1}, "the_ligands'_movable_protons_are_on": {"C": 1}, "free_energy_above_it_with_no_outer_waters_kJ_per_mol": {"ωB97M-V": 19.8, "PBE0-D3(BJ)": 22.1, "r²SCAN-D4": 4.5, "LC-ωPBE-D3(BJ)": 21.4}}], "B3LYP-D4_harmonic_wavenumbers_cm⁻¹": "72 80 105 107 117 131 138 144 155 159 168 179 184 205 283 289 294 301 327 343 353 368 400 410 431 434 448 637 661 672 676 684 1566 1567 1572 1574 1589 2252 3706 3707 3707 3713 3725 3786 3788 3788 3789 3805", "B3LYP-D4_atoms_Å": "Fe 0.000 0.000 0.000; C -0.539 -1.691 1.098; N -0.836 -2.637 1.712; O 1.676 0.286 1.154; O 1.117 -1.052 -1.384; O -1.060 1.292 1.203; O 0.559 1.682 -1.099; O -1.632 -0.143 -1.230; H 2.401 0.822 0.785; H 2.082 -0.466 1.621; H 0.638 -1.693 -1.940; H 1.913 -1.507 -1.054; H -1.743 1.850 0.790; H -0.562 1.856 1.821; H 1.339 1.626 -1.678; H 0.585 2.552 -0.663; H -1.588 0.270 -2.112; H -2.091 -0.995 -1.332", "forms_compared_with_outer_waters": {"about": "Each is from its own search, and as DFT left it. Their free energies are by ωB97M-V and the learned potential's vibrations, and are unsure by about 10 kJ/mol. ", "forms": [{"form": "[Fe(CN)(H₂O)₅]²⁺", "spin": "sextet", "shape": "octahedral", "donors": {"C of CN": 1, "H₂O": 5}, "free_energy_kJ_per_mol": 0}, {"form": "[Fe(HCN)(OH)(H₂O)₄]²⁺", "spin": "sextet", "shape": "octahedral", "donors": {"N of HCN": 1, "H₂O": 4, "OH": 1}, "the_ligands'_movable_protons_are_on": {"C": 1}, "free_energy_kJ_per_mol": 19}]}, "its_clusters_with_outer_waters": [{"hydrogen_bonds_given_to_the_outer_waters": 10, "hydrogen_bonds_taken_from_them": 1, "ωB97M-V_charge_on_them_e": 0.84, "B3LYP-D4_bonds_to_the_centre_Å": {"C of CN": [2.146], "H₂O": [2.043, 2.044, 2.049, 2.058, 2.06]}, "ωB97M-V_chemical_potential_less_that_with_no_outer_waters_kJ_per_mol": -86.9}], "the_first_cluster's_B3LYP-D4_atoms_Å": "Fe 0.000 0.000 0.000; C -0.414 -1.903 0.900; N -0.592 -2.937 1.412; O 1.850 0.131 0.892; O 0.921 -0.899 -1.586; O -0.878 0.934 1.592; O 0.282 1.866 -0.800; O -1.780 -0.064 -1.034; H 2.567 0.450 0.279; H 2.215 -0.715 1.278; H 0.371 -1.386 -2.258; H 1.776 -1.400 -1.431; H -1.672 1.515 1.385; H -1.090 0.397 2.406; H 0.970 1.948 -1.529; H -0.521 2.372 -1.089; H -1.695 0.296 -1.965; H -2.172 -0.970 -1.139; O -0.696 -2.049 -3.382; H -1.428 -2.415 -2.834; H -0.402 -2.763 -3.967; O 3.794 0.615 -0.923; H 3.820 -0.357 -1.102; H 4.691 0.872 -0.660; O -1.962 3.154 -1.562; H -2.348 2.706 -2.332; H -1.904 4.091 -1.808; O 3.032 -2.143 1.682; H 3.842 -2.009 2.198; H 2.548 -2.891 2.121; O -1.434 -0.547 3.747; H -1.233 -1.461 3.485; H -0.837 -0.366 4.490; O 4.185 -4.219 -2.440; H 3.471 -4.752 -2.826; H 4.747 -3.983 -3.195; O 2.202 2.069 -2.596; H 2.875 1.539 -2.103; H 2.020 1.564 -3.403; O 3.249 -2.034 -1.071; H 3.249 -2.250 -0.111; H 3.585 -2.824 -1.559; O -1.476 0.615 -3.591; H -1.151 -0.293 -3.778; H -0.704 1.188 -3.716; O -2.887 2.534 0.978; H -3.738 2.071 0.935; H -2.681 2.782 0.048; O -2.675 -2.575 -1.524; H -2.487 -3.204 -0.809; H -3.605 -2.718 -1.760; O 1.575 -4.142 2.823; H 1.801 -5.022 2.484; H 0.727 -3.911 2.386"}, {"species": "[Fe(CN)(H₂O)₅]⁺", "spin": "quintet", "spins_tried": ["quintet"], "ωB97M-V_⟨S²⟩": 6.008, "coordination_number": 6, "shape": "octahedral", "opposite_each_other": ["C of CN and H₂O", "H₂O and H₂O", "H₂O and H₂O"], "bonds_to_the_centre": [{"donor": "C of CN", "B3LYP-D4_lengths_Å": [2.118], "ωB97M-V_bond_orders": [0.36]}, {"donor": "H₂O", "B3LYP-D4_lengths_Å": [2.175, 2.178, 2.18, 2.193, 2.204], "ωB97M-V_bond_orders": [0.15, 0.15, 0.14, 0.14, 0.13]}], "ωB97M-V_charges_e": {"Fe": 1.4, "CN": -0.82, "H₂O, on average": 0.08}, "ωB97M-V_spin_on_the_centre": 3.79, "most_positive_proton": {"on": "O", "ωB97M-V_charge_e": 0.435, "B3LYP-D4_bond_length_Å": 0.971}, "ωB97M-V_levels_eV": {"highest filled": -8.799, "lowest empty": 0.491}, "ωB97M-V_dipole_D": 15.45, "ωB97M-V_SMD_solvation_energy_kJ_per_mol": -396.0, "B3LYP-D4_zero_point_energy_kJ_per_mol": 335.7, "symmetry_number": 4, "searched": {"relaxations by the learned potential": 396, "constitutions ranked by DFT": 52, "forms that DFT began to relax": 8}, "other_forms": [{"form": "[Fe(CN)(H₂O)₄]⁺", "spin": "quintet", "shape": "trigonal bipyramidal", "donors": {"C of CN": 1, "H₂O": 4}, "free_energy_above_it_with_no_outer_waters_kJ_per_mol": {"ωB97M-V": 12.9, "PBE0-D3(BJ)": 8.0, "r²SCAN-D4": 11.5, "LC-ωPBE-D3(BJ)": 6.6}}], "B3LYP-D4_harmonic_wavenumbers_cm⁻¹": "55 68 70 78 92 103 107 110 126 130 133 138 139 147 222 230 257 272 294 299 306 314 321 340 345 389 401 486 507 518 541 560 1575 1576 1578 1580 1580 2221 3746 3749 3755 3756 3757 3822 3826 3832 3833 3834", "B3LYP-D4_atoms_Å": "Fe 0.000 0.000 0.000; C -0.155 2.067 0.436; N -0.237 3.211 0.675; O -0.602 -0.657 2.004; O -2.070 -0.190 -0.649; O 0.127 -2.132 -0.435; O 0.676 0.302 -2.076; O 2.083 -0.157 0.605; H -1.125 -0.026 2.524; H -1.082 -1.499 2.063; H -2.238 -0.897 -1.293; H -2.462 0.611 -1.034; H 0.551 -2.701 0.227; H 0.503 -2.402 -1.288; H 0.430 1.149 -2.481; H 0.425 -0.376 -2.723; H 2.671 -0.628 -0.009; H 2.523 0.690 0.786", "its_clusters_with_outer_waters": [{"hydrogen_bonds_given_to_the_outer_waters": 10, "hydrogen_bonds_taken_from_them": 7, "ωB97M-V_charge_on_them_e": 0.3, "B3LYP-D4_bonds_to_the_centre_Å": {"C of CN": [2.132], "H₂O": [2.132, 2.174, 2.224, 2.226, 2.253]}, "ωB97M-V_chemical_potential_less_that_with_no_outer_waters_kJ_per_mol": -11.7}], "the_first_cluster's_B3LYP-D4_atoms_Å": "Fe 0.000 0.000 0.000; C -0.213 2.020 -0.649; N -0.433 3.130 -0.954; O -0.940 0.387 1.980; O -1.907 -0.627 -0.834; O 0.019 -2.137 0.712; O 0.942 -0.675 -1.899; O 1.946 0.236 0.838; H -0.929 1.340 2.243; H -1.885 0.109 1.936; H -2.595 -0.674 -0.127; H -2.265 -0.046 -1.554; H 0.845 -2.334 1.223; H -0.003 -2.724 -0.072; H 0.551 -0.182 -2.674; H 0.695 -1.608 -2.048; H 2.620 0.468 0.153; H 2.008 0.880 1.598; O 3.412 0.488 -1.431; H 2.653 -0.042 -1.766; H 4.180 -0.100 -1.488; O -2.108 -3.037 2.237; H -2.394 -3.883 1.861; H -1.321 -2.770 1.701; O 2.252 -2.167 2.268; H 2.438 -1.360 1.743; H 1.740 -1.804 3.024; O -2.816 3.590 -2.475; H -3.516 3.902 -1.881; H -1.999 3.596 -1.928; O -3.360 -0.783 1.467; H -4.279 -0.631 1.734; H -3.098 -1.677 1.806; O 0.645 -0.670 3.976; H 0.173 -0.857 4.801; H -0.041 -0.386 3.325; O -0.687 -2.982 -1.808; H -1.368 -2.303 -1.613; H -1.151 -3.738 -2.198; O -2.730 0.906 -2.908; H -2.870 1.878 -2.759; H -3.488 0.600 -3.429; O -0.184 0.666 -3.926; H -0.195 0.156 -4.750; H -1.130 0.742 -3.654; O 1.917 1.710 3.075; H 1.102 2.258 2.997; H 1.618 0.936 3.596; O -0.762 5.059 1.106; H -0.685 4.514 0.290; H -1.642 5.463 1.055; O -0.578 2.953 2.837; H -0.687 3.748 2.255; H -0.979 3.188 3.687"}], "notes_on_the_results": {"doubts": ["[Fe(CN)(H₂O)₅]²⁺: In a cluster with outer waters: It has an imaginary wavenumber of 112i cm⁻¹, which was counted as real, so it may not be a minimum."]}, "run_times": ["a search by a learned potential (OrbMol-v2, with a cheap continuum), with single points by B3LYP-D4 in C-PCM water in PySCF, 3 runs (3 to 21 atoms): 18 to 422 s each on 8 vCPUs (AMD EPYC).", "relaxation of the likeliest forms by B3LYP-D4 in C-PCM water, in PySCF, 9 runs (18 to 21 atoms): 325 to 3,219 s each on 8 vCPUs (AMD EPYC, Intel Xeon).", "a search by a learned potential (OrbMol-v2, with a cheap continuum), with single points and forces by B3LYP-D4 in C-PCM water in PySCF, 4 runs (21 atoms): 419 to 682 s each on 8 vCPUs (AMD EPYC).", "a search by a learned potential (OrbMol-v2, with a cheap continuum and a closed-shell stand-in for the centre), with single points and forces by B3LYP-D4 in C-PCM water in PySCF (18 atoms): 301 s on 8 vCPUs (AMD EPYC).", "relaxation of the likeliest forms by B3LYP-D4 in C-PCM water, in PySCF (3 atoms): 17 s on 4 vCPUs (AMD EPYC).", "vibrations by B3LYP-D4 in C-PCM water, in PySCF, 2 runs (2 to 3 atoms): 5 to 7 s each on 4 vCPUs (AMD EPYC).", "def2-TZVPD single points in PySCF, in four functionals in SMD water, and in ωB97M-V also in C-PCM and a vacuum, 28 runs (2 to 21 atoms): 5 to 1,024 s each on 4 vCPUs (AMD EPYC, Intel Xeon).", "vibrations by B3LYP-D4 in C-PCM water, in PySCF, 8 runs (15 to 21 atoms): 176 to 594 s each on 16 vCPUs (AMD EPYC, Intel Xeon).", "a search of outer waters by a learned potential (OrbMol-v2, with a cheap continuum), 5 runs (54 atoms): 551 to 962 s each on 32 vCPUs (AMD EPYC, Intel Xeon).", "relaxation with outer waters by B3LYP-D4 in C-PCM water, in PySCF, 5 runs (54 atoms): 1,262 to 1,821 s each on 16 vCPUs (AMD EPYC, Intel Xeon).", "def2-TZVPD single points in PySCF, in three functionals in SMD water, 5 runs (54 atoms): 1,271 to 1,983 s each on 16 vCPUs (AMD EPYC, Intel Xeon).", "vibrations with outer waters by B3LYP-D4 in C-PCM water, in PySCF, 12 runs (54 atoms): 1,699 to 3,506 s each on 32 vCPUs (AMD EPYC, Intel Xeon).", "a search by a learned potential (OrbMol-v2, with a cheap continuum), with single points by B3LYP-D4 in C-PCM water in PySCF, 2 runs (21 atoms): 215 to 239 s each on 16 vCPUs (AMD EPYC, Intel Xeon).", "a search by a learned potential (OrbMol-v2, with a cheap continuum), with single points and forces by B3LYP-D4 in C-PCM water in PySCF, 4 runs (21 atoms): 272 to 529 s each on 16 vCPUs (AMD EPYC).", "a search by a learned potential (OrbMol-v2, with a cheap continuum and a closed-shell stand-in for the centre), with single points and forces by B3LYP-D4 in C-PCM water in PySCF (18 atoms): 182 s on 16 vCPUs (Intel Xeon).", "relaxation by B3LYP-D4 in C-PCM water, in PySCF (2 atoms): 17 s on 4 vCPUs (AMD EPYC)."]}